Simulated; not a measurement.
{"material": "amorphous La₀.₇Ta₀.₃O₁.₈ on Ge", "family": "amorphous insulators on silicon, germanium and other cubic channels", "design": {"channel": "Ge", "host": "La", "guest": "Ta", "share": 0.3, "nitrogen": 0}, "what": "one cell of amorphous La₀.₇Ta₀.₃O₁.₈", "formula": "La24Ta10O61", "method": "Quenched from the melt with the learned potential PET-MAD, which also gave the vibrations, and relaxed with its cell in r²SCAN (our DFT code). The gap with vibrations is from one snapshot, so its difference from the gap at rest is noisy. A gap is at Γ. It passes over one filled level for every 20 anions, and up to as many empty ones that are spread over fewer than ten atoms. The optical permittivity is from r²SCAN in VASP.", "check_against_measurements": {"summary": "This method failed its check, against internal photoemission from one group on 12 channels and photoemission from seven groups on silicon. Between channels, a change in the insulator's conduction edge over the channel's valence edge was 0.68 eV off (root mean square), where 0.5 was allowed and predicting no change gives 0.70. A change of insulator was 0.69 eV off for electrons, against 0.64, and 0.87 for holes, against 0.92. Without silica, both were about twice as far off as predicting no change. Against internal photoemission, the conduction edges of insulators other than silica lay 0.5 eV too low on silicon, on average, and 0.5 eV too high on germanium. Barriers for holes were 0.7 eV too high on average, and Al₂O₃'s and HfO₂'s on silicon 0.9 to 2.3 eV too high. Nine of the alloy channels weren't compared, SiGe among them. The channel's gap, which the barrier for electrons subtracts, is unchecked, as are the density, the permittivity and the bonds.", "properties": {}}, "caveats": ["By our own rule, a cell is partly crystallised if its cations' strongest Bragg peak is over half a perfect crystal's. Glassy ones have 0.15 to 0.4 of it, and some lie between.", "The hybrid's gaps of these glasses can miss those of real films by about 2 eV either way. Silica's is 9.9 eV against a measured 8.9 (Afanas'ev and Stesmans, 2000)."], "quench_ps": 13.8, "partly_crystallised": false, "density_g_cm3": 6.728, "optical_permittivity_zz": 4.143, "gap_ev": {"r2scan": 4.197, "hse06": 5.242, "dielectric_dependent_pbe0": 5.915, "dielectric_dependent_pbe0_with_vibrations": 5.694}, "cations": {"La": {"anions_around": 7.125, "median_bond_angstrom": 2.501}, "Ta": {"anions_around": 5.4, "median_bond_angstrom": 1.943}}, "largest_force_left_ev_angstrom": 0.029, "structure_from_learned_potential": {"lattice_angstrom": [[11.431, 0.0, 0.0], [0.0, 11.431, 0.0], [0.0, 0.0, 11.431]], "sites_fractional": [["Ta", 0.4, 0.6714, 0.7896], ["La", 0.6627, 0.6742, 0.9765], ["O", 0.2658, 0.8339, 0.4548], ["La", 0.6421, 0.4645, 0.2972], ["O", 0.7955, 0.3092, 0.3227], ["O", 0.2193, 0.3063, 0.8514], ["O", 0.3408, 0.6909, 0.6325], ["La", 0.9171, 0.5916, 0.191], ["O", 0.7803, 0.5937, 0.8086], ["Ta", 0.5886, 0.9518, 0.6684], ["O", 0.2963, 0.8447, 0.1502], ["O", 0.7998, 0.998, 0.0866], ["La", 0.9743, 0.3423, 0.3949], ["O", 0.7781, 0.0612, 0.8304], ["O", 0.7554, 0.9644, 0.3775], ["O", 0.4328, 0.4951, 0.1418], ["O", 0.8135, 0.6607, 0.5784], ["O", 0.0571, 0.6847, 0.6148], ["O", 0.3571, 0.6309, 0.3731], ["O", 0.3836, 0.1821, 0.5204], ["La", 0.6627, 0.5232, 0.647], ["O", 0.3901, 0.1288, 0.867], ["La", 0.18, 0.865, 0.6657], ["O", 0.4871, 0.8372, 0.3523], ["La", 0.8877, 0.783, 0.7402], ["O", 0.6186, 0.1539, 0.2716], ["Ta", 0.4404, 0.3391, 0.5181], ["O", 0.0771, 0.5642, 0.3828], ["O", 0.0986, 0.2662, 0.6254], ["O", 0.7345, 0.365, 0.7747], ["La", 0.1701, 0.7193, 0.9904], ["Ta", 0.4143, 0.7445, 0.4782], ["Ta", 0.2096, 0.1907, 0.5322], ["La", 0.0712, 0.3259, 0.0244], ["O", 0.6123, 0.3763, 0.4878], ["O", 0.1616, 0.0453, 0.4839], ["O", 0.2298, 0.6157, 0.1717], ["La", 0.614, 0.9657, 0.2265], ["O", 0.4952, 0.3659, 0.6738], ["O", 0.5854, 0.8609, 0.0467], ["O", 0.7204, 0.8767, 0.6191], ["La", 0.4729, 0.2577, 0.1433], ["La", 0.7862, 0.2167, 0.1366], ["La", 0.2506, 0.452, 0.2887], ["O", 0.8137, 0.5387, 0.0239], ["O", 0.2916, 0.4039, 0.541], ["O", 0.8969, 0.1634, 0.5041], ["La", 0.7231, 0.756, 0.416], ["O", 0.5601, 0.6578, 0.5064], ["O", 0.4375, 0.3593, 0.3464], ["O", 0.2135, 0.0358, 0.9814], ["O", 0.0249, 0.422, 0.2001], ["O", 0.4598, 0.3636, 0.944], ["Ta", 0.8374, 0.4468, 0.8806], ["La", 0.5638, 0.2355, 0.8192], ["O", 0.5654, 0.9427, 0.8298], ["O", 0.067, 0.8062, 0.834], ["O", 0.0957, 0.9547, 0.2663], ["O", 0.9439, 0.7649, 0.399], ["O", 0.3413, 0.5202, 0.8007], ["O", 0.0492, 0.1438, 0.8764], ["La", 0.9348, 0.1369, 0.7114], ["Ta", 0.2218, 0.143, 0.8487], ["La", 0.1437, 0.7463, 0.3], ["La", 0.9602, 0.9778, 0.4266], ["O", 0.4092, 0.6432, 0.9721], ["O", 0.6599, 0.6678, 0.2174], ["O", 0.3176, 0.81, 0.8372], ["O", 0.9912, 0.1668, 0.141], ["O", 0.2189, 0.0783, 0.698], ["O", 0.8604, 0.3118, 0.9752], ["O", 0.6032, 0.1107, 0.6353], ["O", 0.464, 0.8873, 0.5893], ["O", 0.1751, 0.2567, 0.3864], ["La", 0.4052, 0.9602, 0.9868], ["La", 0.0237, 0.9904, 0.0719], ["La", 0.2907, 0.9928, 0.308], ["Ta", 0.7059, 0.976, 0.9503], ["O", 0.6061, 0.1079, 0.0059], ["O", 0.2725, 0.35, 0.0972], ["O", 0.9907, 0.4444, 0.8331], ["O", 0.9826, 0.9502, 0.6365], ["O", 0.0205, 0.7556, 0.1228], ["O", 0.5605, 0.6676, 0.7779], ["La", 0.7013, 0.1772, 0.4513], ["La", 0.156, 0.4572, 0.7122], ["O", 0.1834, 0.5186, 0.9547], ["La", 0.4347, 0.6957, 0.1836], ["O", 0.8322, 0.5526, 0.375], ["Ta", 0.3456, 0.4704, 0.9943], ["Ta", 0.9603, 0.6107, 0.5012], ["O", 0.7757, 0.8258, 0.9102], ["O", 0.4221, 0.0563, 0.1745], ["O", 0.6426, 0.3592, 0.1343], ["O", 0.9661, 0.4604, 0.5687]]}, "structure_after_r2scan": {"lattice_angstrom": [[11.529, -0.004, 0.037], [-0.004, 11.571, 0.15], [0.037, 0.15, 11.324]], "sites_fractional": [["Ta", 0.3965, 0.674, 0.7917], ["La", 0.6645, 0.6736, 0.9796], ["O", 0.2741, 0.84, 0.4443], ["La", 0.6463, 0.4628, 0.2917], ["O", 0.7992, 0.3124, 0.3205], ["O", 0.2103, 0.3015, 0.8506], ["O", 0.3417, 0.7006, 0.632], ["La", 0.9259, 0.5895, 0.1912], ["O", 0.7771, 0.5958, 0.8121], ["Ta", 0.5937, 0.9525, 0.6643], ["O", 0.2985, 0.8459, 0.1464], ["O", 0.7969, 0.0004, 0.0836], ["La", 0.9787, 0.3387, 0.3978], ["O", 0.7834, 0.0528, 0.8234], ["O", 0.7559, 0.9589, 0.3732], ["O", 0.4329, 0.4951, 0.1454], ["O", 0.8142, 0.657, 0.5791], ["O", 0.058, 0.6752, 0.6175], ["O", 0.3599, 0.6369, 0.3737], ["O", 0.3764, 0.1941, 0.5426], ["La", 0.6576, 0.5256, 0.6518], ["O", 0.3843, 0.1237, 0.8507], ["La", 0.1788, 0.8612, 0.6625], ["O", 0.5012, 0.8319, 0.3482], ["La", 0.8866, 0.7779, 0.7405], ["O", 0.6193, 0.1562, 0.2746], ["Ta", 0.4384, 0.3477, 0.521], ["O", 0.0773, 0.5638, 0.3827], ["O", 0.1, 0.2682, 0.617], ["O", 0.7273, 0.3706, 0.7877], ["La", 0.1702, 0.7153, 0.9888], ["Ta", 0.4185, 0.7491, 0.4765], ["Ta", 0.2084, 0.1812, 0.5334], ["La", 0.074, 0.3235, 0.0312], ["O", 0.6119, 0.3799, 0.4894], ["O", 0.1611, 0.0392, 0.482], ["O", 0.2306, 0.6172, 0.1737], ["La", 0.6128, 0.9699, 0.2262], ["O", 0.4935, 0.3761, 0.6771], ["O", 0.584, 0.8617, 0.0484], ["O", 0.7242, 0.8756, 0.6189], ["La", 0.4719, 0.2595, 0.1469], ["La", 0.7866, 0.216, 0.1358], ["La", 0.2557, 0.4549, 0.2953], ["O", 0.8163, 0.5383, 0.0284], ["O", 0.3003, 0.4289, 0.531], ["O", 0.897, 0.1588, 0.5017], ["La", 0.7229, 0.7524, 0.4129], ["O", 0.5609, 0.6585, 0.5091], ["O", 0.4404, 0.3517, 0.3468], ["O", 0.2172, 0.0498, 0.9987], ["O", 0.028, 0.4192, 0.2037], ["O", 0.4507, 0.3626, 0.9441], ["Ta", 0.8377, 0.4495, 0.8841], ["La", 0.5569, 0.2376, 0.8168], ["O", 0.5685, 0.9378, 0.8272], ["O", 0.0668, 0.8086, 0.8321], ["O", 0.0914, 0.9524, 0.2609], ["O", 0.947, 0.7637, 0.4005], ["O", 0.3295, 0.5276, 0.8021], ["O", 0.045, 0.1338, 0.8854], ["La", 0.9475, 0.1197, 0.7081], ["Ta", 0.2169, 0.1412, 0.8529], ["La", 0.1471, 0.7459, 0.3017], ["La", 0.9554, 0.9744, 0.4201], ["O", 0.4028, 0.642, 0.9735], ["O", 0.6583, 0.6608, 0.2113], ["O", 0.3169, 0.8131, 0.8382], ["O", 0.9871, 0.1625, 0.1486], ["O", 0.1956, 0.0743, 0.7029], ["O", 0.8696, 0.3159, 0.9803], ["O", 0.6067, 0.112, 0.6336], ["O", 0.4719, 0.8901, 0.5828], ["O", 0.1827, 0.2531, 0.3855], ["La", 0.4063, 0.9613, 0.9838], ["La", 0.0183, 0.9919, 0.0672], ["La", 0.2794, 0.9993, 0.2937], ["Ta", 0.7056, 0.9743, 0.9462], ["O", 0.6048, 0.106, 0.9957], ["O", 0.2742, 0.349, 0.1068], ["O", 0.989, 0.4557, 0.8313], ["O", 0.9818, 0.9391, 0.6299], ["O", 0.0256, 0.7568, 0.1211], ["O", 0.556, 0.6647, 0.7821], ["La", 0.7018, 0.1835, 0.4523], ["La", 0.1514, 0.457, 0.7059], ["O", 0.1811, 0.5123, 0.9659], ["La", 0.4366, 0.6966, 0.183], ["O", 0.834, 0.5566, 0.3731], ["Ta", 0.3432, 0.4713, 0.9991], ["Ta", 0.9596, 0.6089, 0.5017], ["O", 0.7781, 0.8247, 0.9153], ["O", 0.4251, 0.0581, 0.1714], ["O", 0.6427, 0.3577, 0.1286], ["O", 0.9656, 0.4572, 0.5673]]}, "run_times": ["r²SCAN and HSE06 on the channel's crystal in our DFT code (8 atoms): 44 s on 16 vCPUs (Intel Xeon).", "melt, quench and vibrations of the glass with PET-MAD, 6 runs (95 atoms): 2,157 to 3,503 s each on 4 vCPUs (AMD EPYC).", "r²SCAN relaxation of the glass in our DFT code, 6 runs (95 atoms): 153 to 1,189 s each on 16 vCPUs (AMD EPYC, Intel Xeon).", "levels of the glass in our DFT code, once with HSE06 and twice with dielectric-dependent PBE0, 6 runs (95 atoms): 379 to 467 s each on 16 vCPUs (AMD EPYC, Intel Xeon).", "melt and quench of the insulator on the channel with PET-MAD, 10 runs (216 atoms): 802 to 1,340 s each on 16 vCPUs (AMD EPYC).", "r²SCAN relaxation of the stack in our DFT code, 10 runs (216 atoms): 286 to 861 s each on 16 vCPUs (AMD EPYC, Intel Xeon)."]}